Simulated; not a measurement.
{"formula": "C13H7Cl3O2", "space_group": "P-1", "property": "spin–orbit splittings at the band edges", "method": {"name": "r²SCAN with spin–orbit coupling", "program": "dft", "known_error": "In our tests on 11 semiconductors with no atom heavier than tellurium, r²SCAN's split-off energies were typically 5% under the measured ones (in Carrier and Wei, arXiv:cond-mat/0403409), while its gaps are usually too narrow, and its spin splittings have had only one test against measurement (Sakano et al., arXiv:1205.3005)."}, "notes": ["The bands, and so the gap, were made self-consistent with spin–orbit coupling, with no atom moved.", "The crystal has an inversion, which with time reversal keeps every level twofold, so no band's spins are split.", "Coordinates of k are in the reciprocal axes of the conventional cell.", "The remaining notes are on the crystal's structure and ground state.", "In a crystal of molecules, the gap in r²SCAN+rVV10 was typically 35 to 45% narrower than by G₀W₀ in our tests."], "values": {"r²SCAN_gap_without_the_coupling_eV": 3.44, "r²SCAN_gap_with_the_coupling_eV": 3.44, "valence_top_at": "zone-boundary point k = (0.5, −0.5, 0)", "conduction_bottom_at": "zone-boundary point k = (0, 0.5, 0)", "valence_spin_splitting_meV": 0, "valence_spin_splitting_coefficient_α_eV_Å": 0, "conduction_spin_splitting_meV": 0, "conduction_spin_splitting_coefficient_α_eV_Å": 0}, "structure": {"cell": {"a": 7.074, "b": 7.857, "c": 11.583, "alpha": 95, "beta": 100.4, "gamma": 106.04}, "sites": [["C", "2i", 0.0211, 0.3648, 0.1085], ["C", "2i", 0.0776, 0.2555, 0.0297], ["C", "2i", 0.1032, 0.6171, 0.2705], ["C", "2i", 0.1672, 0.4965, 0.1922], ["C", "2i", 0.2264, 0.0411, 0.5969], ["C", "2i", 0.2244, 0.8782, 0.5385], ["C", "2i", 0.2542, 0.1897, 0.5381], ["C", "2i", 0.2495, 0.8631, 0.422], ["C", "2i", 0.2841, 0.1789, 0.4228], ["C", "2i", 0.2825, 0.0156, 0.3661], ["C", "2i", 0.2815, 0.2799, 0.0351], ["C", "2i", 0.3712, 0.5187, 0.1957], ["C", "2i", 0.4295, 0.4107, 0.117], ["H", "2i", 0.0336, 0.8474, 0.0353], ["H", "2i", 0.1369, 0.6519, 0.8944], ["H", "2i", 0.2022, 0.05, 0.6866], ["H", "2i", 0.2493, 0.3152, 0.5824], ["H", "2i", 0.3084, 0.2947, 0.3769], ["H", "2i", 0.4124, 0.5711, 0.8802], ["H", "2i", 0.4846, 0.6227, 0.2589], ["O", "2i", 0.0609, 0.3602, 0.7436], ["O", "2i", 0.2577, 0.7053, 0.3652], ["Cl", "2i", 0.1883, 0.6912, 0.6095], ["Cl", "2i", 0.327, 0.9979, 0.2244], ["Cl", "2i", 0.3527, 0.1393, 0.9395]], "relaxed_in": "r²SCAN+rVV10", "starting_structure": "a measured one from the Crystallography Open Database"}, "ground_state": {"method": "r²SCAN+rVV10", "program": "dft", "energy_above_hull_meV_per_atom": 270, "magnetic_order": "none"}, "notes_on_the_results": {"notes": ["Without the coupling, neither edge is a threefold level that lies clear of the other bands, so no split-off energy is given."]}, "run_times": {"this_property": ["r²SCAN single point, 2 runs (50 atoms): 10 s (18 k-points) and 18 s (72 k-points) on 16 vCPUs (AMD EPYC).", "r²SCAN single point with band energies, 2 runs (50 atoms, 18 k-points): 14 s (bands at 52 k-points) and 21 s (bands at 77 k-points) on 16 vCPUs (AMD EPYC).", "r²SCAN+SOC single point with band energies (50 atoms, 18 k-points, with a search for the band edges over many further k-points): 29 s on 16 vCPUs (AMD EPYC).", "Together these used 25 vCPU-minutes."]}}